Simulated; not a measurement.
{"material": "amorphous Ta₂O₅", "defect": "interstitial Al", "method": "These results are calculated by density functional theory, in the hybrid HSE06 unless a key names another functional. The film is modelled by 6 periodic cells, with no surface, which were chosen from 8 for a low energy and a wide gap. First the learned potential PET-MAD-S 1.6 quenched them from the melt at about 70 K/ps, with springs to keep hot anions from pairing. r²SCAN then aged each by keeping whichever of over 100 local disturbances lowered it, and r²SCAN+rVV10 relaxed it to zero stress. Plain r²SCAN then relaxed its atoms once more. Each site is a random hollow of a cell. The film only relaxes about the defect, and isn't melted or annealed with it, so an impurity that was there during growth may be bonded otherwise. The search can move the defect by a bond or more, and to another place at each charge. Our plane-wave PAW DFT code relaxed each charge at fixed volume and spin, first in r²SCAN (500 eV) from distorted starts and from the neighbouring charges' structures, and then in HSE06 (450 eV) from the best of those, at Γ. Spin–orbit coupling and zero-point motion are left out. Charged cells have Kumagai and Oba's correction, and vertical levels that of Gake et al., both in our own code, with the film's dielectric constants from perturbation theory in r²SCAN, at Γ in one to three of its cells.", "known_error": "In our tests, mostly on vacancies, H and main-group guests in oxides and nitrides, a site's thermodynamic level in HSE06 moved by 0.05 eV in VASP at the same structures (root mean square), by 0.2 in a cell four times as large, and by 0.2 with 60% more starts, which moved a mean of six sites by 0.1. Most hardly moved, and a few by 1 eV or more. Those starts moved HSE06's vertical levels by 0.4 eV, and formation energies in both HSE06 and r²SCAN by 0.2, apart from two sites in Si₃N₄. Where we compared them, HSE06's gaps of such cells lay from about 1.5 eV under measured ones (SiO₂ and AlN) to about 1 over (Nb₂O₅), so whether a level near an edge is in a real film's gap isn't settled.", "check_against_measurements": "In HSE06, eleven vertical levels in amorphous oxides were 0.9 eV from measured absorption, photoemission and detrapping energies (root mean square), which misses our bar of 0.6, though an absorption also has the attraction that these leave out. The error in a change was 1.2 eV, against 2.1 for predicting none. HSE06's thermodynamic levels in two silicate glasses failed against redox potentials in melts: under 80% of pairs were in order, and changes were worse than predicting none. A melt compensates each charge and these cells don't, and the errors follow the defect's charge, by about 1 eV for each unit.", "warnings": [], "definitions": "A level is the Fermi level at which two relaxed charges are equal in energy, whatever barrier lies between them. A vertical level keeps the atoms of its first charge, and has no attraction between electron and hole. Each method's edges are its own highest filled and lowest empty levels of the same cell with nothing added. They can be tail states, and they and the film's own traps can lie on the miscoordinated atoms that a fast quench leaves. U is the level at which a charge gains an electron less that at which it loses one. It is given only at sites where every carrier is on or beside the defect, and the spin on the Al changes in both steps with no bond between anions made or broken, so its mean needn't be the difference of the mean levels. A carrier counts as spread if under about half of it lies in a sphere of 15 atoms' volume. So small a cell can't hold a shallow, hydrogen-like state. A state with no unpaired electron is spin-restricted. Each method has its own state of each charge, which is the lowest that it found, except that one with a spread carrier has to be 0.7 eV lower to count, and one with a carrier trapped elsewhere 0.5 eV. Charges that weren't tried can be lower, as the film itself can trap further carriers. A bond is any contact within 0.45 Å of the covalent radii's sum that no third atom bridges at over 80°. Formation energies have the Fermi level at the method's own valence edge, and exchange atoms with fcc Al. They leave out what the glass itself gained, where undoing the defect shows a gain. If the Al held all the change, its formal valence would be the charge.", "charges_tried": ["+3", "+2", "+1"], "sites": 6, "levels": [{"charges": "+3/+2", "above_valence_edge_in_hse06_ev": {"mean": 4.27, "standard_deviation": 0.2, "sites": 6}, "below_conduction_edge_in_hse06_ev": {"mean": 0.62, "standard_deviation": 0.23, "sites": 6}, "above_valence_edge_by_site_in_hse06_ev": [4.28, 4.24, 4.02, 4.08, 4.51, 4.48], "above_valence_edge_where_all_carriers_are_on_or_beside_the_defect_in_hse06_ev": {"mean": 4.48, "sites": 1}, "above_valence_edge_in_r2scan_ev": {"mean": 3.44, "standard_deviation": 0.15, "sites": 6}, "notes_on_hse06": ["At 5 of the 6 sites a carrier lies mainly on the film's atoms beyond the defect's first neighbours at charge +2, in a trap that the film has anyway or that the defect made.", "At 1 of the 6 sites the spin changes on the atoms beside the Al, and hardly on the Al itself."]}, {"charges": "+2/+1", "above_valence_edge_in_hse06_ev": {"mean": 4.07, "standard_deviation": 0.13, "sites": 6}, "below_conduction_edge_in_hse06_ev": {"mean": 0.82, "standard_deviation": 0.2, "sites": 6}, "above_valence_edge_by_site_in_hse06_ev": [4.06, 4.28, 4.05, 3.9, 3.97, 4.14], "above_valence_edge_where_all_carriers_are_on_or_beside_the_defect_in_hse06_ev": {"mean": 4.14, "sites": 1}, "above_valence_edge_in_r2scan_ev": {"mean": 3.3, "standard_deviation": 0.13, "sites": 6}, "notes_on_hse06": ["At 5 of the 6 sites a carrier lies mainly on the film's atoms beyond the defect's first neighbours at charge +2 and +1, in a trap that the film has anyway or that the defect made.", "At 1 of the 6 sites the spin changes on the atoms beside the Al, and hardly on the Al itself."]}, {"charges": "+3/+1", "above_valence_edge_in_hse06_ev": {"mean": 4.17, "standard_deviation": 0.13, "sites": 6}, "below_conduction_edge_in_hse06_ev": {"mean": 0.72, "standard_deviation": 0.18, "sites": 6}, "above_valence_edge_by_site_in_hse06_ev": [4.17, 4.26, 4.04, 3.99, 4.24, 4.31], "above_valence_edge_where_all_carriers_are_on_or_beside_the_defect_in_hse06_ev": {"mean": 4.31, "sites": 1}, "above_valence_edge_in_r2scan_ev": {"mean": 3.37, "standard_deviation": 0.11, "sites": 6}, "notes_on_hse06": ["At 5 of the 6 sites a carrier lies mainly on the film's atoms beyond the defect's first neighbours at charge +1, in a trap that the film has anyway or that the defect made."]}], "vertical_levels": [{"from_charge": "+2", "to_charge": "+3", "above_valence_edge_in_hse06_ev": {"mean": 2.63, "sites": 1}, "below_conduction_edge_in_hse06_ev": {"mean": 2.25, "sites": 1}, "above_valence_edge_by_site_in_hse06_ev": [null, null, null, null, null, 2.63], "notes_on_hse06": ["At 5 of the 6 sites there is no value, as a carrier lay away from the defect, the orbital nearest the gap wasn't the defect's, the changed state wasn't found on it, or a calculation failed. The mean leaves such sites out."]}, {"from_charge": "+1", "to_charge": "+2", "above_valence_edge_in_hse06_ev": {"mean": 2.89, "sites": 1}, "below_conduction_edge_in_hse06_ev": {"mean": 1.99, "sites": 1}, "above_valence_edge_by_site_in_hse06_ev": [null, null, null, null, null, 2.89], "notes_on_hse06": ["At 5 of the 6 sites there is no value, as a carrier lay away from the defect, the orbital nearest the gap wasn't the defect's, the changed state wasn't found on it, or a calculation failed. The mean leaves such sites out."]}], "states_in_hse06": [{"charge": "+3", "sites_where_it_is_the_lowest_of_the_charges_tried_somewhere_in_the_gap": 6, "sites_by_unpaired_electrons": {"0": 6}, "bonds_of_the_added_Al": {"O": {"mean_number": 4.8, "mean_length_angstrom": 1.84}}, "formation_energy_in_r2scan_ev": {"mean": -10.2, "standard_deviation": 0.31, "sites": 6}}, {"charge": "+2", "sites_by_where_its_carriers_lie": {"some trapped elsewhere in the film": 5, "on or beside the defect": 1}, "sites_where_it_is_the_lowest_of_the_charges_tried_somewhere_in_the_gap": 2, "sites_by_unpaired_electrons": {"1": 6}, "sites_by_element_with_most_spin": {"Ta": 6}, "the_guests_spin_and_bonds_are_of": "the 1 of these sites with no carrier elsewhere", "spin_on_the_added_Al_where_the_state_has_unpaired_electrons": {"mean": 0.06, "sites": 1}, "bonds_of_the_added_Al": {"O": {"mean_number": 4.0, "mean_length_angstrom": 1.81}}, "formation_energy_in_r2scan_ev": {"mean": -6.76, "standard_deviation": 0.31, "sites": 6}}, {"charge": "+1", "sites_by_where_its_carriers_lie": {"some trapped elsewhere in the film": 5, "on or beside the defect": 1}, "sites_where_it_is_the_lowest_of_the_charges_tried_somewhere_in_the_gap": 6, "sites_by_unpaired_electrons": {"0": 6}, "the_guests_spin_and_bonds_are_of": "the 1 of these sites with no carrier elsewhere", "bonds_of_the_added_Al": {"O": {"mean_number": 4.0, "mean_length_angstrom": 1.87}}, "formation_energy_in_r2scan_ev": {"mean": -3.46, "standard_deviation": 0.34, "sites": 6}}], "film": {"cells": 6, "atoms_in_a_cell": {"O": 75, "Ta": 30}, "atoms_of_all_its_cells_by_number_of_bonds_in_r2scan": {"O": {"2": 305, "3": 144, "4": 1}, "Ta": {"4": 2, "5": 50, "6": 109, "7": 18, "8": 1}}, "density_in_r2scan_rvv10_g_per_cm3": 7.66, "static_dielectric_constant_in_r2scan": 22.49, "electronic_dielectric_constant_in_r2scan": 4.44, "gap_in_hse06_ev": 4.88, "gap_in_r2scan_ev": 3.78, "cells_found_to_trap_one_hole_stably_with_nothing_added_in_hse06": "6 of 6", "level_of_that_hole_above_valence_edge_in_hse06_ev": {"mean": 1.01, "standard_deviation": 0.08, "sites": 6}, "cells_found_to_trap_one_electron_stably_with_nothing_added_in_hse06": "6 of 6", "level_of_that_electron_above_valence_edge_in_hse06_ev": {"mean": 4.6, "standard_deviation": 0.14, "sites": 6}}, "run_times": ["a batch of r²SCAN relaxations in our DFT code, 113 runs (105 to 106 atoms): 13 to 690 s each on 16 vCPUs (AMD EPYC, Intel Xeon).", "a batch of HSE06 relaxations in our DFT code, 30 runs (105 to 106 atoms): 47 to 696 s each on 16 vCPUs (AMD EPYC).", "a batch of HSE06 single points in our DFT code (106 atoms): 111 s on 16 vCPUs (AMD EPYC)."]}